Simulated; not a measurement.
{"step": "Ti(CH3)Cl* → Ti(CH3)* + Cl*", "covered_by": "Al(CH3)*, 8 in the cell, or 5.7 a nm²", "face": "Al₃Ti(110)", "about": "Part of a network of reactions for the thermal atomic layer deposition of Al3Ti on itself. The slab was cut from the crystal at rev-vdW-DF2's lattice (a = 3.833, c = 8.610 Å), and is 8.1 Å thick, with its lowest 57% of atoms held and Al outermost. In rev-vdW-DF2 it had the lowest surface energy of 23 endings of 9 low-index faces that aren't polar, each in its smallest cell, at chemical potentials midway between those of the film's equilibria with its two neighbouring solids. In rev-vdW-DF2's tests of this slab with Cl, CO and an adatom, a finer k-mesh than the energies' moved an energy of adsorption by up to 0.03 eV (1.9%), a wider cell (where the site was the same) by 0.007 eV (0.5%), and more held layers by 0.07 eV (4.5%), where the percentages are of those energies' mean size.", "method": "Plane-wave PAW DFT in our DFT code. rev-vdW-DF2 made the structures and vibrations, from starts that learned potentials proposed, and r²SCAN+rVV10, optB88-vdW and RPBE are single points on those structures. optB88-vdW is close kin to rev-vdW-DF2, so their agreement shows little. RPBE has no dispersion, so it binds large fragments too weakly, to the slab and to each other. A star marks what is adsorbed. Energies are electronic, with no zero-point energy unless they say so. PET-MAD ran with D3 dispersion. The slab is Al66Ti18, with its lowest 48 atoms held, in a cell of 1.40 nm² by 25 Å, with a dipole correction. Its k-mesh is 2×2 shifted for structures and 3×3 shifted for energies, which are extrapolated from a Gaussian smearing of 0.2 eV. Each energy had a search for lower electronic states. rev-vdW-DF2's also tested for a magnet, and the other methods have spin only where it found one. In a bond or a structure the slab's atoms are marked (s) and the layer's (l), and z is from the slab's highest atom under the layer alone. Atoms count as bonded within 1.22 times the sum of their covalent radii plus 0.1 Å, and hollows of different stacking aren't told apart. Wavenumbers are with the slab held still, so by the reduced mass the stretch of a bond to one of its atoms is too low, by up to about half where that atom is much the lighter. The layer is held still too, so the stretch of a heavy atom's bond to one of its light atoms can be several times too low. The layer's copies are spectators, and whatever the equation names is added to them. Every structure has that same count, which stay whole on the slab but are arranged anew, and its energy is taken against the layer alone, as its own search arranged it, which needn't be the lowest way. What is added can squeeze the spectators into the rest of a small cell, which can cost more than on a wide face at this coverage. Only a metal atom that is added, bare or in a complex, may bond to spectators, and not if one of its ligands is their like. Any other bond to one counts as another species, and so as another step. Whether such a layer would form, or last at a process's temperature, isn't tested here. Each reactant and product is at its lowest found, in a cell of its own with the whole layer.", "the_layer_alone_in_rev-vdW-DF2": {"copies_by_their_bonds": {"Al to 5 Al": 3, "Al to 4 Al and 1 Ti": 2, "Al to 2 Al": 2, "Al to 3 Al and 1 Ti": 1}, "contacts_of_bonding_length_between_copies": {"Al–Al": 6}}, "search": "The learned potential PET-MAD began 18 scans and 40 guesses with the bonds half made, tried tops in 64 further arrangements of the spectators, and refined the lowest. DFT tried 3 of its lowest paths, and a lower one may exist. Moves between sites, of the spectators too, are taken to be faster than the step.", "known_errors": ["Against 15 barriers of small molecules on Ru, Rh, Ir and NiAl, derived from measurements (three are those of functionals that match molecular beams, one of them RPBE), the mean absolute error was 0.41 eV (46% of the mean size) in rev-vdW-DF2, 0.50 (55%) in r²SCAN+rVV10, 0.35 (39%) in optB88-vdW and 0.16 (18%) in RPBE. On average rev-vdW-DF2 put the 7 from the gas 0.56 eV (77%) too low, the 5 splittings on the surface 0.29 eV (31%) too low and the 3 recombinations 0.28 eV (22%) too high. In rev-vdW-DF2, 29 differences between them of over 0.2 eV (0.87 on average) were 58% off, and 86% had the right sign. So rev-vdW-DF2 missed our pass mark (0.2 eV and 25%, with differences under 50% off and 85% right in sign). RPBE met it. Trends between faces are barely tested. No measured case had a halogen, a precursor or a large ligand, or was on Mo or a silicide.", "In all 26 whole reactions that were checked against tabulated enthalpies (of metal halides, carbonyls and RuO₄), all four methods put the way from the gaseous precursor to the film too far uphill, by a mean 1.6 to 1.9 eV a molecule (47% to 57% of the mean size). Their spread doesn't show this error, and how it's shared among the steps is unknown.", "That check is of clean faces. Among spectators only two values were checked, water's binding among O on Ru and CO's barrier to burning among O on Rh (with 0.44 of a layer, against the measured 0.5), and the mean absolute error was 0.18 eV (20% of the mean size) in rev-vdW-DF2, 0.33 (37%) in r²SCAN+rVV10, 0.18 (21%) in optB88-vdW and 0.27 (30%) in RPBE. These are too few for a pass.", "A lower arrangement may exist. A fragment that is no step's reactant has seldom had such a start.", "It found one for 1 of the 2 that had none.", "In 14 random cases with no spin in the narrower cells, VASP's r²SCAN+rVV10 gave the saddles' heights over their two ends within 0.008 eV of this program's on average (1.0% of their mean size), and 0.04 eV at worst."], "outcome": "The top is a saddle that was converged on DFT's forces, with a negative curvature along its mode. DFT relaxations from its two sides gave the structures before and after it. Those could stop at 0.05 eV/Å, so either may be a shelf and no true minimum.", "top_above_the_reactants_eV": {"covered": {"rev-vdW-DF2": 0.93, "r²SCAN+rVV10": 1.03, "optB88-vdW": 0.84, "RPBE": 1.16, "range": "0.32 eV, 32% of their mean size (0.19 eV without RPBE)"}, "clean": {"r²SCAN+rVV10": 1.02, "RPBE": 1.01}}, "top_above_the_products_eV": {"covered": {"rev-vdW-DF2": 0.7, "r²SCAN+rVV10": 0.62, "optB88-vdW": 0.68, "RPBE": 0.96, "range": "0.34 eV, 46% of their mean size (0.08 eV without RPBE)"}, "clean": {"r²SCAN+rVV10": 0.25, "optB88-vdW": 0.25, "RPBE": 0.21}}, "reaction_energy_eV": {"covered": {"rev-vdW-DF2": 0.23, "r²SCAN+rVV10": 0.4, "optB88-vdW": 0.16, "RPBE": 0.21, "range": "0.24 eV, 96% of their mean size (0.24 eV without RPBE)", "signs": "agree"}, "clean": {"rev-vdW-DF2": 0.88, "r²SCAN+rVV10": 0.77, "optB88-vdW": 0.87, "RPBE": 0.8}}, "rise_of_the_top_from_the_clean_face_eV": {"r²SCAN+rVV10": 0.07, "optB88-vdW": -0.26, "RPBE": 0.71, "signs": "differ"}, "rates": {"about": "By transition-state theory, at kT/h over the highest in free energy of the top and the two sides, with no tunnelling, diffusion or count of equivalent paths. Where two fragments meet, a constant is per site, and is to be multiplied by both coverages. The adsorbate's atoms vibrate harmonically on a rigid slab, with imaginary modes and those under 50 cm⁻¹ raised to that, which understates the entropy of what is loosely bound. They leave out the layer's own vibrations and the entropy of its arrangements.", "°C": [200, 300, 400], "forward": {"rev-vdW-DF2_zero_point_change_to_the_top_eV": -0.02, "rev-vdW-DF2_prefactor_over_the_top_at_300_°C_per_s": "3.9e+12", "log10_rate_constant_per_s": {"rev-vdW-DF2": [2.9, 4.6, 5.8], "r²SCAN+rVV10": [1.8, 3.7, 5.0], "optB88-vdW": [3.8, 5.4, 6.5], "RPBE": [0.4, 2.5, 4.0], "range": [3.4, 2.9, 2.5], "range_without_RPBE": [2.0, 1.7, 1.5]}}, "backward": {"rev-vdW-DF2_zero_point_change_to_the_top_eV": 0.0, "rev-vdW-DF2_prefactor_over_the_top_at_300_°C_per_s": "1.7e+12", "log10_rate_constant_per_s": {"rev-vdW-DF2": [4.8, 6.1, 7.0], "r²SCAN+rVV10": [5.6, 6.8, 7.6], "optB88-vdW": [5.0, 6.3, 7.2], "RPBE": [2.1, 3.8, 5.1], "range": [3.5, 3.0, 2.5], "range_without_RPBE": [0.8, 0.7, 0.6]}}}, "in_rev-vdW-DF2": {"apart": {"Ti(CH3)Cl*": "Ti to 5 Al; C to 1 Al; Cl to 1 Al; Ti to a spectator's Al; Ti to a spectator's C", "Ti(CH3)*": "Ti to 4 Al and 1 Ti; C to 1 Al; Ti to a spectator's Al (×2)", "Cl*": "Cl to 2 Al"}, "along_the_path": {"before": {"eV_against_the_top_on_the_structures_mesh": -0.4, "parting_Ti1–Cl6_Å": 2.48, "bonded": "Ti to 4 Al and 1 Ti; C to 1 Al; Cl to 1 Al; Ti to a spectator's Al; Ti to a spectator's C"}, "top": {"eV_against_the_top_on_the_structures_mesh": 0.0, "parting_Ti1–Cl6_Å": 3.84, "bonded": "Ti to 5 Al and 1 Ti; C to 1 Al; Cl to 2 Al; Ti to a spectator's Al; Ti to a spectator's C"}, "after": {"eV_against_the_top_on_the_structures_mesh": -0.02, "parting_Ti1–Cl6_Å": 4.06, "bonded": "Ti to 5 Al and 1 Ti; C to 1 Al; Cl to 2 Al; Ti to a spectator's Al; Ti to a spectator's C"}}, "at_the_top": {"bonds_to_the_slab_Å": {"Ti1–Al(s)": [2.63, 2.72, 2.76, 3.14, 3.26], "Ti1–Ti(s)": [2.7], "C2–Al(s)": [2.21], "Cl6–Al(s)": [2.3, 2.83]}, "own_bonds_Å": {"Ti1–C2": 2.21, "C2–H3": 1.11, "C2–H4": 1.1, "C2–H5": 1.12}, "bader_charge_e": "not given, as its basins were doubtful", "work_function_eV": {"the_layer_alone": 4.36, "with_it": 4.32}, "wavenumbers_cm-1": "19i 86 147 180 195 224 229 267 270 399 477 580 1155 1357 1386 2771 2933 2980", "to_the_nearest_spectators_Å": ["Ti1–Al(l) 2.92", "Ti1–C(l) 2.40", "H4–Al(l) 3.08", "Cl6–H(l) 3.41"], "structure_Å": "Ti1 0.00 0.00 1.07; C2 1.68 -1.05 2.05; H3 0.99 -1.49 2.80; H4 2.67 -1.50 2.26; H5 1.85 0.03 2.28; Cl6 2.84 2.42 1.97; Ti(s) 0.52 0.17 -1.58; Al(s) -2.18 0.01 -1.35; Al(s) -0.92 -2.13 -0.17; Al(s) 1.84 2.26 -0.09; Al(s) 1.74 -1.85 0.00; Al(s) -0.81 2.19 -0.32; Al(s) 4.57 2.30 -0.26; Al(l) -1.97 1.94 1.98; C(l) -1.44 0.20 2.98; Al(l) 3.67 -4.26 1.31; H(l) 5.20 4.83 2.49"}}, "doubts": ["Some of these results are doubtful; see the notes after them."], "notes_on_the_results": {"doubts": ["In rev-vdW-DF2 2 of 5 starts of Cl* didn't stay as they were. The lowest of those bonded to a spectator, or changed or pushed off one, 0.47 eV below the given state, which may be short-lived.", "The clean face's top had the program's warning on its electronic state: unconfirmed state."]}, "run_times": ["a search for a fragment's layers with the learned potential PET-MAD (194 atoms): 8,854 s on 16 vCPUs (AMD EPYC).", "anneals by molecular dynamics, and relaxations with a learned potential, and not DFT (124 atoms): 138 s on one shared H100.", "relaxations with a learned potential, and not DFT (124 atoms): 2 s on one shared H100.", "rev-vdW-DF2 relaxation of a slab in our DFT code, 5 runs (124 atoms): 202 to 288 s each on 16 vCPUs (AMD EPYC, Intel Xeon).", "rev-vdW-DF2 single point on a slab in our DFT code, with a search for lower electronic states, 4 runs (124 to 130 atoms): 39 to 417 s each on 16 vCPUs (AMD EPYC, Intel Xeon).", "a search for a fragment's poses with the learned potential PET-MAD (90 atoms): 484 s on 16 vCPUs (AMD EPYC).", "a search for a step's saddles with the learned potential PET-MAD, 2 runs (90 to 130 atoms): 858 to 2,077 s each on 16 vCPUs (AMD EPYC).", "a search for a fragment's poses among spectators with the learned potential PET-MAD (130 atoms): 903 s on 16 vCPUs (AMD EPYC).", "rev-vdW-DF2 search for a saddle and its ends in our DFT code, with the learned potential PET-MAD choosing the steps (130 atoms): 1,214 s on 16 vCPUs (Intel Xeon).", "r²SCAN+rVV10 single point on a slab in our DFT code, with a search for lower electronic states, 2 runs (124 to 130 atoms): 127 to 293 s each on 16 vCPUs (AMD EPYC, Intel Xeon).", "optB88-vdW single point on a slab in our DFT code, with a search for lower electronic states, 2 runs (124 to 130 atoms): 47 to 62 s each on 16 vCPUs (AMD EPYC).", "RPBE single point on a slab in our DFT code, with a search for lower electronic states, 2 runs (124 to 130 atoms): 37 to 106 s each on 16 vCPUs (AMD EPYC, Intel Xeon).", "rev-vdW-DF2 force constants of an adsorbate by finite differences in our DFT code (130 atoms): 793 s on 16 vCPUs (Intel Xeon)."]}